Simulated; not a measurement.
{"step": "CH3O* → HCHO* + H*", "face": "TiN(100)", "about": "Part of a network of reactions for the thermal atomic layer deposition of TiN on itself. The slab was cut from the crystal at rev-vdW-DF2's lattice (a = 4.230 Å), and is 6.4 Å thick, with its lowest 50% of atoms held and N and Ti outermost. In rev-vdW-DF2 it had the lowest surface energy of 6 endings with the film's own formula, of 6 low-index faces that aren't polar, each in its smallest cell. In rev-vdW-DF2's tests of this slab with Cl, CO and an adatom, a finer k-mesh than the energies' moved an energy of adsorption by up to 0.03 eV (1.4%), a wider cell (where the site was the same) by 0.010 eV (0.5%), and more held layers by 0.12 eV (6.2%), where the percentages are of those energies' mean size. Its low work function can bring the program's warning of density in the vacuum, but 7.5 Å more vacuum moved the energies of NH₃, NH₂ and Br by under 0.001 eV (0.1% of their binding). Vibrations are taken on a rigid slab, so by the reduced mass the stretch of a bond to one of its N, other than H's, can be a quarter or more too low.", "method": "Plane-wave PAW DFT in our DFT code. rev-vdW-DF2 made the structures and vibrations, from starts that learned potentials proposed, and r²SCAN+rVV10, optB88-vdW and RPBE are single points on those structures. optB88-vdW is close kin to rev-vdW-DF2, so their agreement shows little, and RPBE has no dispersion, so it binds large fragments too weakly. A star marks what is adsorbed. Each fragment is alone in its cell on a clean face, where a film that grows is crowded and rough. Energies are electronic, with no zero-point energy unless they say so. The slab is Ti48N48, with its lowest 48 atoms held, in a cell of 1.07 nm² by 22.5 Å, with a dipole correction. Its k-mesh is 2×2 shifted for structures and 3×3 for energies, which are extrapolated from a Gaussian smearing of 0.2 eV. Each energy had a search for lower electronic states. rev-vdW-DF2's also tested for a magnet, and the other methods have spin only where it found one. Wavenumbers are with the slab held still, so by the reduced mass the stretch of a bond to one of its atoms is too low, by up to about half where that atom is much the lighter. Reactants and products are each at their lowest found, and apart, from runs that aren't among those timed here. Atoms count as bonded within 1.22 times the sum of their covalent radii plus 0.1 Å, and hollows of different stacking aren't told apart.", "search": "The learned potential PET-MAD began 18 scans and 40 guesses with the bonds half made, and refined the lowest, which it also tried at 24 other places. Another learned potential climbed from 32 copies of the lowest tops. DFT tried 2 of the lowest paths, and a lower one may exist. Moves between sites and conformers are taken to be faster than the step. One calculator jumped between all these structures, which is the likely cause of any warning on its trajectory's energy.", "known_errors": ["Against 15 barriers of small molecules on Ru, Rh, Ir and NiAl, derived from measurements (three are those of functionals that match molecular beams, one of them RPBE), the mean absolute error was 0.41 eV (46% of the mean size) in rev-vdW-DF2, 0.50 (55%) in r²SCAN+rVV10, 0.35 (39%) in optB88-vdW and 0.16 (18%) in RPBE. On average rev-vdW-DF2 put the 7 from the gas 0.56 eV (77%) too low, the 5 splittings on the surface 0.29 eV (31%) too low and the 3 recombinations 0.28 eV (22%) too high. In rev-vdW-DF2, 29 differences between them of over 0.2 eV (0.87 on average) were 58% off, and 86% had the right sign. So rev-vdW-DF2 missed our pass mark (0.2 eV and 25%, with differences under 50% off and 85% right in sign). RPBE met it. Trends between faces are barely tested. No measured case had a halogen, a precursor or a large ligand, or was on Mo or a silicide.", "A random 162 steps were searched again on PET-MAD alone, about three times as hard and from another seed. In rev-vdW-DF2 its top was over 0.1 eV lower (about 14% of a typical barrier) in 24, and that much higher in 11. Only 10 of the lower ones were converged saddles that lead to the products, and those were at most 0.5 eV lower.", "As a test of the program alone, VASP made r²SCAN+rVV10 single points on the same structures for 1099 steps of smaller fragments without spin. Its barriers differed from our DFT code's by a mean 0.004 eV (0.6% of their mean size), and by at most 0.03."], "outcome": "The top is a saddle that was converged on DFT's forces, with a negative curvature along its mode. DFT relaxations from its two sides gave the structures before and after it. Those could stop at 0.05 eV/Å, so either may be a shelf and no true minimum.", "top_above_the_reactants_eV": {"rev-vdW-DF2": 1.69, "r²SCAN+rVV10": 1.72, "optB88-vdW": 1.77, "RPBE": 1.93, "range": "0.24 eV, 14% of their mean size (0.08 eV without RPBE)"}, "reaction_energy_eV": {"rev-vdW-DF2": 1.33, "r²SCAN+rVV10": 1.16, "optB88-vdW": 1.24, "RPBE": 1.44, "range": "0.28 eV, 22% of their mean size (0.17 eV without RPBE)", "signs": "agree"}, "rates": {"about": "By transition-state theory, at kT/h over the highest in free energy of the top and the two sides, with no tunnelling, diffusion or count of equivalent paths. Where two fragments meet, a constant is per site, and is to be multiplied by both coverages. The adsorbate's atoms vibrate harmonically on a rigid slab, with imaginary modes and those under 50 cm⁻¹ raised to that, which understates the entropy of what is loosely bound.", "°C": [200, 300, 400], "forward": {"rev-vdW-DF2_zero_point_change_to_the_top_eV": -0.12, "rev-vdW-DF2_prefactor_over_the_top_at_300_°C_per_s": "1.9e+11", "log10_rate_constant_per_s": {"rev-vdW-DF2": [-5.4, -2.5, -0.5], "r²SCAN+rVV10": [-5.7, -2.8, -0.7], "optB88-vdW": [-6.2, -3.2, -1.0], "RPBE": [-8.0, -4.6, -2.3], "range": [2.6, 2.1, 1.8], "range_without_RPBE": [0.8, 0.7, 0.5]}}, "backward": {"rev-vdW-DF2_zero_point_change_to_the_top_eV": 0.05, "rev-vdW-DF2_prefactor_over_the_top_at_300_°C_per_s": "3.3e+12", "log10_rate_constant_per_s": {"rev-vdW-DF2": [8.1, 8.9, 9.4], "r²SCAN+rVV10": [6.0, 7.1, 7.9], "optB88-vdW": [6.4, 7.4, 8.2], "RPBE": [6.8, 7.8, 8.5], "range": [2.1, 1.8, 1.5], "range_without_RPBE": [2.1, 1.8, 1.5]}}}, "in_rev-vdW-DF2": {"apart": {"CH3O*": "O to 1 Ti", "HCHO*": "C to 1 Ti; O to 1 Ti", "H*": "H to 1 Ti"}, "along_the_path": {"before": {"eV_against_the_top_on_the_structures_mesh": -1.69, "parting_C1–H2_Å": 1.11, "bonded": "O to 1 Ti"}, "top": {"eV_against_the_top_on_the_structures_mesh": 0.0, "parting_C1–H2_Å": 1.61, "bonded": "C to 1 Ti; H to 1 N and 1 Ti; O to 1 Ti"}, "after": {"eV_against_the_top_on_the_structures_mesh": -0.03, "parting_C1–H2_Å": 1.88, "bonded": "C to 1 Ti; H to 1 N and 1 Ti; O to 1 Ti"}}, "at_the_top": {"bonds_to_the_slab_Å": {"C1–Ti(s)": [2.49], "H2–N(s)": [1.16], "H2–Ti(s)": [1.97], "O5–Ti(s)": [1.88]}, "own_bonds_Å": {"C1–H3": 1.11, "C1–H4": 1.11, "C1–O5": 1.41}, "bader_charge_e": -0.59, "bader_charges_e": {"C1": 0.17, "H2": 0.32, "H3": -0.01, "H4": -0.01, "O5": -1.06}, "work_function_eV": {"clean": 3.17, "with_it": 3.6}, "d_band_centre_of_the_bonded_atoms_when_clean_eV": 0.79, "largest_move_of_a_slab_atom_Å": 0.29, "wavenumbers_cm-1": "400i 206 212 278 416 470 759 890 1071 1121 1145 1387 1636 2858 2920", "structure_Å": "C1 0.00 0.00 2.17; H2 -0.61 -0.89 0.97; H3 -0.21 -0.68 3.01; H4 0.91 0.59 2.41; O5 -1.10 0.83 1.91; Ti(s) 1.04 -0.49 -0.04; N(s) -1.16 -1.00 -0.04; Ti(s) -1.56 1.21 0.13"}}, "run_times": ["a search for a fragment's poses with the learned potential PET-MAD (101 atoms): 193 s on 16 vCPUs (Intel Xeon).", "a search for a step's saddles with the learned potential PET-MAD (101 atoms): 968 s on 16 vCPUs (AMD EPYC).", "rev-vdW-DF2 search for a saddle and its ends in our DFT code, with the learned potential PET-MAD choosing the steps (101 atoms): 432 s on 16 vCPUs (AMD EPYC).", "rev-vdW-DF2 relaxation of a slab in our DFT code (96 atoms): 72 s on 16 vCPUs (Intel Xeon).", "rev-vdW-DF2 single point on a slab in our DFT code, with a search for lower electronic states, 3 runs (96 to 101 atoms): 50 to 329 s each on 16 vCPUs (AMD EPYC, Intel Xeon).", "r²SCAN+rVV10 single point on a slab in our DFT code, with a search for lower electronic states, 2 runs (96 to 101 atoms): 131 to 218 s each on 16 vCPUs (AMD EPYC).", "optB88-vdW single point on a slab in our DFT code, with a search for lower electronic states, 2 runs (96 to 101 atoms): 58 to 105 s each on 16 vCPUs (AMD EPYC, Intel Xeon).", "RPBE single point on a slab in our DFT code, with a search for lower electronic states, 2 runs (96 to 101 atoms): 47 to 82 s each on 16 vCPUs (Intel Xeon).", "searches for saddles and their ends with a learned potential, and not DFT (101 atoms): 30 s on one shared H100.", "rev-vdW-DF2 force constants of an adsorbate by finite differences in our DFT code (101 atoms): 1,123 s on 16 vCPUs (Intel Xeon)."]}